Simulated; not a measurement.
{"step": "N• + H₂ → N–H + H", "site": "a dangling bond on N, backed by two Si", "place": "2.7 Å into the amorphous Si₃N₄ from interface 1, the Ga face, (0001), of GaN under Si₃N₄", "stack": "Si₃N₄ on the polar faces of GaN", "series": ["the step X• + H₂ → X–H + H (X is the site's own atom), at the dangling bonds in a stack of Si₃N₄ on the polar faces of GaN", "X• + H₂ → X–H + H (X is the site's own atom), at the dangling bond that H186 leaves in a stack of Si₃N₄ on the polar faces of Al₀.₂₅Ga₀.₇₅N, and in stacks of the same bonding, by the channel's share of Al"], "model": "The clean cell has 292 atoms and is 11.5 × 11.5 Å in the plane. It repeats 12 Å of GaN and 11 Å of amorphous Si₃N₄, with no vacuum. In the plane the GaN has r²SCAN's lattice constant (a = 3.184 Å). The film is one small network of about 3.0 g/cm³, which stands in for the glass. 10% of its atoms are H, which its band edges and permittivity leave out. Interface 1 has 13 Ga–N bonds to the film. Interface 2 has seven N–Si bonds to the film, with three threefold N atoms left unbonded to it. Both faces' bonding was chosen by counting electrons, to fill every bond and to offset the crystal's polarisation. In r²SCAN the highest filled level, which lies mostly on N in the film, is 0.4 eV over the channel's valence edge. The cell has one twofold N atom, five fourfold N atoms and one fivefold Si atom. The cell is one of 48 networks that were annealed by switching bonds under a model of springs, with 21 H atoms on chosen sorts of site. The learned potential PET-MAD relaxed the lowest, and r²SCAN chose among eight for a low energy, a clean gap, a small field in the channel and a usual density. The cell was aged until 47 anneals and pushes with PET-MAD proposed nothing that r²SCAN put 0.01 eV lower. r²SCAN then relaxed its atoms and its period. A real interface has many local structures, and this is only one.", "method": "Plane-wave PAW DFT in our DFT code, with waves that fade out about a cutoff of 510 eV and end at 561, the one k-point (¼, ¼, ¼) and 0.01 eV of Gaussian smearing. A model of springs sketched routes for this step, with its possible partners and the sides from which they meet. A learned potential followed those, and proposed 2 routes. The meta-GGA r²SCAN took a single point at each one's top, and relaxed the ends of each, with all atoms free in a fixed lattice. It ran a climbing-image nudged elastic band of five inner images on 1 of them. The screened hybrid HSE06 then relaxed that route's ends and band again. The values in the double range-separated hybrid HISS and the long-range corrected hybrid LC-ωPBE are single points on HSE06's structures. The values in r²SCAN+rVV10 and the GGA RPBE are single points on r²SCAN's structures. The periodic images of each stage's fitted dipole are removed by this study's own model of layered dielectrics. Every functional's start, top and end were solved with a search for lower electronic states. This is one step at one site of one model, and another mechanism can be lower. The energies have no vibrations, tunnelling or temperature.", "known_errors": "Against 10 measured activation energies of H₂'s reaction with dangling bonds and of the H's loss, with zero-point terms, HSE06 was 0.35 eV off on average (16% of their size). That missed our marks, but beat predicting no change between like cases. The others' mean misses were: HISS 0.36 eV (17%), r²SCAN 0.39 eV (18%). At the Si and Ge of a channel, its barriers counted from H₂ in the gas were on average 0.33 eV too low (21%), and its energies to free an H atom 0.48 eV too high (18%). Some of the measured barriers count from H₂ dissolved in the oxide, which could move that first error by 0.1 eV (6%) either way. Those are all in Si, SiGe, SiC or SiO₂, and no other material's, passivant's or step's energy was checked. In 162 cases drawn at random, a wider search from another seed found a top over 0.1 eV lower in r²SCAN for 11, by up to 1.05 eV (65% of its barrier). In 124 cases, VASP's r²SCAN barrier on the same structures differed by 0.01 eV on average (0.9%). A site alone was relaxed once from the clean stack's structure, with no search for lower forms. ", "notes": ["In HSE06 the step between the relaxed ends differs from its name, as H160–Si201 also breaks.", "In HSE06 and r²SCAN the H that is given off ends bonded to H159, and not as a free atom.", "The two paths differ in whether H160–Si201 changes, so some of the functionals' spread may come from that."], "conventions": "The reaction energy is the end's less the start's. Each is this route's own local minimum, with the reactants or the products side by side, and their lowest form can lie well under it. Atoms keep their numbers in the clean stack, but for added ones and the site's own H, which follow those, and z runs across the layers. Each near atom is given in one periodic image, so a bond may cross the cell's edge. An IAO charge is an atom's charge in our DFT code's intrinsic atomic orbitals.", "bonds_in_HSE06": {"broken": ["Ga136–H159", "H160–Si201", "H293–H294"], "formed": ["H159–H294", "N185–H293"]}, "barrier_eV": {"HSE06": 0.43, "HISS": 0.68, "LC-ωPBE": 0.73, "r²SCAN": 0.33, "r²SCAN+rVV10": 0.32, "RPBE": 0.24}, "reverse_barrier_eV": {"HSE06": 2.04, "HISS": 2.27, "LC-ωPBE": 2.36, "r²SCAN": 1.8, "r²SCAN+rVV10": 1.79, "RPBE": 1.65}, "reaction_energy_eV": {"HSE06": -1.61, "HISS": -1.6, "LC-ωPBE": -1.63, "r²SCAN": -1.47, "r²SCAN+rVV10": -1.47, "RPBE": -1.42}, "eV over the neutral dangling bond alone and H₂ in the gas": {"start": {"HSE06": 0.92, "HISS": 0.92, "LC-ωPBE": 0.97, "r²SCAN": 0.86, "r²SCAN+rVV10": 0.74, "RPBE": 1.2}, "top": {"HSE06": 1.35, "HISS": 1.6, "LC-ωPBE": 1.69, "r²SCAN": 1.19, "r²SCAN+rVV10": 1.06, "RPBE": 1.44}, "end": {"HSE06": -0.69, "HISS": -0.68, "LC-ωPBE": -0.66, "r²SCAN": -0.61, "r²SCAN+rVV10": -0.72, "RPBE": -0.22}}, "eV over the neutral passivated site alone and a free H atom": {"start": {"HSE06": 1.14, "HISS": 1.23, "LC-ωPBE": 1.33, "r²SCAN": 0.82, "r²SCAN+rVV10": 0.74, "RPBE": 0.94}, "top": {"HSE06": 1.57, "HISS": 1.91, "LC-ωPBE": 2.06, "r²SCAN": 1.15, "r²SCAN+rVV10": 1.06, "RPBE": 1.18}, "end": {"HSE06": -0.47, "HISS": -0.37, "LC-ωPBE": -0.3, "r²SCAN": -0.64, "r²SCAN+rVV10": -0.72, "RPBE": -0.48}}, "reaction_energy_between_the_separated_parts_eV": {"HSE06": -0.22, "HISS": -0.31, "LC-ωPBE": -0.36, "r²SCAN": 0.04, "r²SCAN+rVV10": 0.0, "RPBE": 0.26}, "agreement_of_the_functionals": {"spread_of_the_barrier": "0.49 eV, or 114% of HSE06's barrier", "all_give_the_reaction_energy_one_sign": true}, "paths": {"HSE06": {"distance_along_it_angstrom": [0.0, 0.66, 1.78, 2.85, 4.05, 5.27, 6.47], "uncorrected_energy_eV": [0.0, 0.03, 0.43, -1.01, -0.84, -1.31, -1.61], "lengths_angstrom": {"Ga136–H159": [1.56, 1.56, 1.57, 1.57, 1.75, 2.17, 2.7], "H159–H294": [2.46, 2.48, 2.23, 2.25, 1.5, 0.95, 0.77], "H160–Si201": [1.77, 1.96, 2.15, 1.93, 2.17, 2.18, 2.11], "N185–H293": [2.68, 2.37, 1.46, 1.02, 1.01, 1.02, 1.02], "H293–H294": [0.75, 0.75, 0.9, 2.19, 1.61, 1.75, 2.46]}}, "r²SCAN": {"distance_along_it_angstrom": [0.0, 0.97, 1.76, 2.71, 3.93, 5.03, 6.16], "uncorrected_energy_eV": [0.0, 0.18, 0.33, -0.88, -0.73, -1.16, -1.47], "lengths_angstrom": {"Ga136–H159": [1.56, 1.57, 1.58, 1.57, 1.8, 2.17, 2.66], "H159–H294": [2.45, 2.42, 2.18, 2.17, 1.56, 0.94, 0.78], "N185–H293": [2.69, 2.15, 1.46, 1.02, 1.02, 1.02, 1.02], "H293–H294": [0.75, 0.75, 0.88, 2.06, 1.55, 1.75, 2.43]}}}, "hydrogen's_vibrations_in_r²SCAN": {"moving_atoms_with_all_others_held": ["H159", "H293", "H294"], "harmonic_modes_per_cm": {"start": [346, 473, 551, 588, 646, 749, 910, 1945, 4230], "top": ["831i", 438, 609, 637, 952, 1075, 1277, 1844, 2073], "end": [394, 588, 659, 724, 752, 858, 1190, 3183, 3660]}, "zero_point_energy_to_add_eV": {"barrier": {"H": -0.095, "D": -0.067}, "reverse_barrier": {"H": -0.192, "D": -0.136}, "reaction_energy": {"H": 0.097, "D": 0.069}}}, "rates": {"about": "Estimates as (kT/h) exp(−barrier/kT), with any zero-point term above, and with no entropy or tunnelling. They are for atoms that already lie as at that end, so the supply of a reactant isn't in them. A barrier under 0.15 eV has none, nor has a path with no top between its ends, or an end that is held or that lies over a dip. The isotope ratio is from the harmonic partition functions of the modes above. An error of 0.1 eV is a factor of 18 at 125 °C, and of 6 at 400 °C.", "forward at 125 °C": {"log10_per_second": {"HSE06": 8.7, "HISS": 5.5, "LC-ωPBE": 4.9, "r²SCAN": 9.9, "r²SCAN+rVV10": 10.1}, "spread_in_decades": 5.2, "rate_over_that_with_D_for_every_moving_H": 3.1}, "forward at 400 °C": {"log10_per_second": {"HSE06": 10.6, "HISS": 8.8, "LC-ωPBE": 8.4, "r²SCAN": 11.4, "r²SCAN+rVV10": 11.5}, "spread_in_decades": 3.1, "rate_over_that_with_D_for_every_moving_H": 2.4}, "reverse at 125 °C": {"log10_per_second": {"HSE06": -10.5, "HISS": -13.4, "LC-ωPBE": -14.5, "r²SCAN": -7.4, "r²SCAN+rVV10": -7.3, "RPBE": -5.5}, "spread_in_decades": 9.0, "rate_over_that_with_D_for_every_moving_H": 6.1}, "reverse at 400 °C": {"log10_per_second": {"HSE06": -0.7, "HISS": -2.4, "LC-ωPBE": -3.1, "r²SCAN": 1.1, "r²SCAN+rVV10": 1.2, "RPBE": 2.2}, "spread_in_decades": 5.3, "rate_over_that_with_D_for_every_moving_H": 3.2}}, "electrons_in_HSE06": {"gap of GaN, eV": 3.21, "start": {"iao_charges": {"H293": 0.07, "H294": -0.03, "N185": -0.8}, "hirshfeld_spins": {"N185": 0.68}, "localised orbitals over the valence edge of GaN": [{"eV": 1.95, "spin": "down", "filling": 0.0, "largest_shares": {"N185": 0.62}}]}, "top": {"iao_charges": {"H293": 0.18, "H294": -0.1, "N185": -1.07}, "hirshfeld_spins": {"N261": 0.47, "N185": 0.1, "H294": 0.09}, "localised orbitals over the valence edge of GaN": [{"eV": 0.35, "spin": "down", "filling": 1.0, "largest_shares": {"N185": 0.14, "N261": 0.1, "H294": 0.1, "N281": 0.07}}, {"eV": 1.74, "spin": "down", "filling": 0.0, "largest_shares": {"N261": 0.43, "H294": 0.11, "N185": 0.09}}]}, "end": {"iao_charges": {"H293": 0.29, "H294": 0.04, "N185": -1.0}, "hirshfeld_spins": {"Ga136": 0.41, "N122": 0.07}, "localised orbitals over the valence edge of GaN": [{"eV": 1.9, "spin": "up", "filling": 1.0, "largest_shares": {"Ga136": 0.3, "H294": 0.11, "H293": 0.1, "N122": 0.08}}]}}, "ends_in_HSE06": {"start": [{"atom": "H293", "bonds_angstrom": {"H294": 0.749}}, {"atom": "H294", "bonds_angstrom": {"H293": 0.749}}, {"atom": "N185", "bonds_angstrom": {"Si193": 1.703, "Si199": 1.727}, "bond_angles_degrees": [147.4]}], "end": [{"atom": "H293", "bonds_angstrom": {"N185": 1.021}}, {"atom": "H294", "bonds_angstrom": {"H159": 0.774}}, {"atom": "N185", "bonds_angstrom": {"H293": 1.021, "Si193": 1.708, "Si199": 1.748}, "bond_angles_degrees": [110.8, 110.9, 135.6]}]}, "near_atoms_in_HSE06_angstrom": {"start": {"H294": [0.54, -0.25, -0.09], "H293": [0.02, -0.72, 0.2], "N261": [1.12, 1.87, 0.28], "H159": [-1.83, -0.91, -0.11], "N185": [-1.28, 0.99, 1.79], "Ga136": [-1.52, -0.74, -1.64], "Ga138": [0.76, 1.62, -1.6], "Si193": [0.37, 1.42, 1.74], "H160": [2.25, -1.31, -0.07], "N291": [-0.32, -1.65, 2.0], "Ga137": [1.68, -1.49, -1.71], "N281": [1.55, 0.25, 2.3], "H152": [-1.87, 2.03, 0.49], "N121": [-0.12, -2.02, -2.22], "N124": [2.06, 0.31, -2.33], "N151": [-2.52, 2.71, 0.08], "Si194": [-1.94, -1.64, 2.74], "Si229": [-0.51, -3.33, 1.74], "Si199": [-2.76, 1.0, 2.69], "N280": [-3.23, -0.62, 2.37], "N286": [0.09, 2.78, 2.88], "Si201": [3.68, -1.18, 0.97], "Ga142": [-0.47, -3.82, -1.5], "N242": [-2.21, -3.27, 2.16], "H156": [-3.55, -2.94, 0.96], "N155": [-4.29, -2.46, 0.41], "N264": [-2.29, 1.77, 4.12], "Ga150": [-3.75, -2.92, -1.65]}, "top, those over 0.1 Å from the start": {"H294": [0.0, 0.0, 0.0], "H293": [-0.7, 0.2, 0.54], "H159": [-1.88, -1.19, -0.14], "N185": [-1.27, 0.99, 1.63], "Si193": [0.3, 1.49, 1.82], "H160": [1.96, -1.36, -0.07], "Si199": [-2.66, 1.0, 2.61], "Si201": [3.78, -1.14, 1.06]}, "end, those over 0.1 Å from the start": {"H294": [-1.73, -2.02, -0.12], "H293": [-1.39, 0.18, 0.92], "H159": [-1.95, -2.76, -0.06], "N185": [-1.29, 0.92, 1.62], "Ga136": [-1.45, -0.66, -1.68], "H160": [1.94, -1.32, -0.07], "Si201": [3.72, -1.13, 1.05]}}, "run_times": ["r²SCAN relaxation in our DFT code (292 atoms): 60 s on 16 vCPUs (AMD EPYC).", "r²SCAN single point with a search for lower states in our DFT code, 5 runs (291 to 293 atoms): 124 to 604 s each on 16 vCPUs (AMD EPYC, Intel Xeon).", "sketches of the reaction's routes from a model of springs: 5 s on 2 vCPUs (AMD EPYC).", "searches for saddles and their ends with a learned potential, and not DFT (293 atoms): 66 s on one shared H100.", "r²SCAN single point in our DFT code, 2 runs (293 atoms): 84 to 183 s each on 16 vCPUs (AMD EPYC, Intel Xeon).", "r²SCAN relaxation of a reaction's end in our DFT code, 5 runs (291 to 293 atoms): 171 to 380 s each on 16 vCPUs (AMD EPYC, Intel Xeon).", "r²SCAN elastic band in our DFT code (293 atoms): 2,030 s on 32 vCPUs (AMD EPYC).", "HSE06 relaxation in our DFT code (292 atoms): 520 s on 16 vCPUs (AMD EPYC).", "HSE06 single point with a search for lower states in our DFT code (292 atoms): 599 s on 32 vCPUs (AMD EPYC).", "HSE06 relaxation of a reaction's end in our DFT code, 3 runs (291 to 293 atoms): 25 to 35 s each on one H200.", "HSE06 elastic band in our DFT code (293 atoms): 509 s on one H200.", "HSE06 single point with a search for lower states in our DFT code, 4 runs (291 to 293 atoms): 44 to 54 s each on one H200.", "HISS single point with a search for lower states in our DFT code, 4 runs (291 to 293 atoms): 53 to 74 s each on one H200.", "HISS single point with a search for lower states in our DFT code (292 atoms): 620 s on 32 vCPUs (AMD EPYC).", "RPBE single point with a search for lower states in our DFT code, 5 runs (291 to 293 atoms): 113 to 341 s each on 16 vCPUs (AMD EPYC, Intel Xeon).", "r²SCAN+rVV10 single point with a search for lower states in our DFT code, 5 runs (291 to 293 atoms): 159 to 452 s each on 16 vCPUs (AMD EPYC, Intel Xeon).", "LC-ωPBE single point with a search for lower states in our DFT code, 5 runs (291 to 293 atoms): 76 to 129 s each on one H200.", "r²SCAN displacements of hydrogen in our DFT code, 3 runs (293 atoms): 905 to 1,455 s each on 16 vCPUs (AMD EPYC, Intel Xeon)."]}